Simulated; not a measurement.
{"property": "migration barrier, by several methods", "host": "SiC", "host_structure": "4H", "defect": "interstitial Zn", "charge": 2, "unpaired_electrons": 0, "definition": "The highest point of the lowest path that was found on which the guest can travel without end in at least one direction, counted from the defect's lowest form (a form is a relaxed local minimum), at a fixed charge and spin. As for diffusion in equilibrium, the path needn't pass through that form, though a guest that starts there has to get out of it first. The guest may take a host atom's site while that atom stays beside it (within 3.3 Å for the lowest form, unless the path has a lower one, and about 4.7 Å on the way, or 0.3 Å more in the larger cell). It leaves out the energy to form the defect, and any trapping at others. That path is r²SCAN's, for travel within the (0 0 1) plane. A rough first look in r²SCAN tried the charges +2 and 0. This one was taken as the lowest of those over part of the gap. It needn't be the stable one at a given Fermi level.", "in_every_method": "The structures are r²SCAN's, in fixed supercells on the host's r²SCAN lattice, and the other methods' values are at those. A method shares the doubts of those that it builds on. There is no zero-point, thermal or spin–orbit term, and the two functionals have no added dispersion term. The values are for supercells with no spin polarisation, and a state with opposite moments on two parts of the defect can be lower. A charged cell has a uniform background, and no correction, which would nearly cancel in a barrier.", "check_against_measurements": "Only the two functionals were set against measurements of anything like this defect. The search can miss a lower form or path, which no later method would mend, and a measured barrier can include trapping or be along a harder direction.", "methods": [{"method": "r²SCAN", "program": "dft", "how": "Plane-wave PAW DFT, on the host's r²SCAN lattice, with the supercell fixed and all atoms free. Forms were relaxed from many starts and joined by climbing-image elastic bands, in r²SCAN at 420 eV, in 96 sites with one mean-value k-point. The search then went on from its low forms and hops in 400 sites with one mean-value k-point. In all it took 83 relaxations and 50 bands in r²SCAN. r²SCAN's barrier is from single points on the deciding structures, at 520 eV with 2×2×2 k-points. Those runs were made earlier, and aren't among the times below.", "known_error": "It missed 10 loosely measured barriers of interstitials, most in nitrides, by 0.43 eV on average (at worst 1.15 too low).", "barrier_eV": 1.33}, {"method": "HSE06", "program": "dft", "how": "r²SCAN's value, plus the change from r²SCAN to HSE06 in self-consistent single points, in 96 sites at 520 eV with one mean-value k-point.", "known_error": "With its own structures it did about as well as r²SCAN on those.", "barrier_eV": 1.36}, {"method": "RPA+ on r²SCAN's orbitals", "program": "dft", "how": "r²SCAN's value, plus the change from r²SCAN to exact exchange with random-phase correlation and a local short-range correction, evaluated once on r²SCAN's orbitals. That is for the whole cell of 96 sites at 500 eV, without the cores' correlation, at the one k-point (½, ½, 0).", "known_error": "It wasn't checked on this sort of defect, and was no nearer than r²SCAN to other guests' measured barriers. Another k-point moved its change by up to 0.24 eV in a test with a small gap, and by 0.03 or less in four others.", "barrier_eV": 1.48, "each_run_with_its_scf": ["9.8 minutes on 32 vCPUs, with 20 GiB", "12.8 minutes on 32 vCPUs, with 20 GiB"]}, {"method": "RPA+ on HSE06's orbitals", "program": "dft", "how": "HSE06's value, plus the change from HSE06 to exact exchange with random-phase correlation and a local short-range correction, evaluated once on HSE06's orbitals. That is for the whole cell of 96 sites at 500 eV, without the cores' correlation, at the one k-point (½, ½, 0).", "known_error": "It wasn't checked on this sort of defect, and was no nearer than r²SCAN to other guests' measured barriers. Other k-points moved its change by up to 0.05 eV in five hops in Si and Ge.", "barrier_eV": 1.48, "each_run_with_its_scf": ["13.4 minutes on 32 vCPUs, with 24 GiB", "11.8 minutes on 32 vCPUs, with 25 GiB"]}, {"method": "CCSD(T) embedded in RPA+", "program": "dft", "how": "The value in RPA+ on HSE06's orbitals, plus the change when coupled cluster with singles, doubles and perturbative triples replaces it for 66 electrons on and around 1 Zn, 1 Si and 7 C, in the same cell and at the same k-point. It keeps about 8 to 11 virtual natural orbitals for each occupied one, with an MP2 correction for more. The rest of the crystal stays in RPA+.", "known_error": "It wasn't checked on this sort of defect, and was no nearer than r²SCAN to other guests' measured barriers. A larger region or more virtual orbitals moved it by up to 0.03 eV in five simple closed-shell hops.", "barrier_eV": 1.52, "each_run_with_its_scf_and_rpa": ["47.2 minutes on 32 vCPUs, with 39 GiB", "43.5 minutes on 32 vCPUs, with 39 GiB"]}], "warnings_in_those_runs": {"correlation_precision": "With these settings, the correlated method runs partly below double precision."}, "structures": {"about": "r²SCAN's places in the smaller cell, in Å, of the atoms near the change, at the minimum and then at the saddle, where like atoms are paired by nearness. The saddle needn't lie beside the minimum, so the arrows needn't show a single hop, and an atom's periodic image may be nearer to the guest than the place that is shown. A star marks CCSD(T)'s region.", "unit_cell_ang": [[3.078, 0.0, 0.0], [-1.539, 2.665, 0.0], [0.0, 0.0, 10.077]], "supercell_ang": [[0.0, 0.0, 10.077], [0.0, 10.661, 0.0], [-9.233, -5.33, 0.0]], "atoms": ["Zn* 0.00 0.00 0.00 → 0.66 -1.09 -0.53", "Si* 1.65 -0.95 -1.37 → 1.67 -0.84 -2.39", "C* 3.11 0.01 -1.90 → 3.17 0.06 -2.00", "C* 1.59 -0.92 0.65 → 1.53 -0.90 1.06", "C* 1.54 -2.70 -1.90 → 1.53 -2.67 -1.95", "C* 1.54 -0.89 -4.40 → 1.56 -0.88 -4.30", "C* -1.59 -0.91 0.65 → -1.51 -0.90 0.64", "C* 0.00 0.00 -1.95 → -0.04 0.05 -1.99", "C* 0.00 1.83 0.65 → 0.01 1.76 0.63", "Si 0.00 -1.91 1.36 → -0.03 -1.83 1.51", "Si -1.66 -0.95 -1.36 → -1.64 -0.90 -1.29", "Si 1.66 0.96 1.36 → 1.54 0.91 1.35", "Si -1.66 0.96 1.36 → -1.54 0.90 1.27", "Si 0.00 1.91 -1.36 → 0.00 1.82 -1.26", "Si 3.09 0.01 -3.80 → 3.27 0.12 -3.89", "Si 1.54 -2.68 -3.80 → 1.53 -2.81 -3.85", "Si 0.00 0.00 -3.83 → -0.12 0.07 -3.87", "Si 0.00 -3.56 -1.26 → -0.03 -3.57 -1.25", "C 0.00 -3.59 0.63 → 0.00 -3.54 0.66", "Si 4.64 -0.89 -1.26 → 4.62 -0.89 -1.26", "Si 3.09 -3.57 -1.26 → 3.09 -3.54 -1.25", "C -1.55 -2.70 -1.90 → -1.56 -2.66 -1.89", "Si 3.09 1.79 -1.26 → 3.07 1.80 -1.26", "Si 3.12 -1.80 1.28 → 3.10 -1.79 1.33"]}, "run_times": ["r²SCAN single point, in the DFT code, 2 runs (97 atoms): 8 to 10 s each on 16 vCPUs (AMD EPYC).", "HSE06 single point, in the DFT code, 2 runs (97 atoms): 24 to 25 s each on 16 vCPUs (AMD EPYC).", "RPA+ single point on r²SCAN's orbitals, in the DFT code, 2 runs (97 atoms): 592 to 769 s each on 32 vCPUs (AMD EPYC).", "RPA+ single point on HSE06's orbitals, in the DFT code, 2 runs (97 atoms): 712 to 808 s each on 32 vCPUs (AMD EPYC).", "CCSD(T) within RPA+ single point on HSE06's orbitals, in the DFT code, 2 runs (97 atoms): 2,612 to 2,835 s each on 32 vCPUs (AMD EPYC)."]}